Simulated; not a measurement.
{"formula": "CuRuI6", "space_group": "C2/m", "property": "Bader charges", "method": {"name": "r²SCAN+U+rVV10 (U = 3 eV on Cu), with Bader's analysis of the density", "program": "our DFT code", "known_error": "In our tests on over 100 crystals, our DFT code's and VASP's mean charges of an element differed by 0.01 e in the median, and by about 0.3 e at most, in perchlorates, where our DFT code's match a calculation with all the electrons."}, "notes": ["A Bader charge is not an oxidation state: in a salt it's usually smaller, and in an alloy it also counts how the atoms share the space.", "Our own script averages the atoms' charges, and gives any maximum of the density on a bond between two like atoms of a non-metal or metalloid to those atoms.", "Electrons between the atoms, as in an electride, count as an atom's unless the density has a maximum there.", "The values leave out spin–orbit coupling.", "The remaining notes are on the crystal's structure and ground state.", "The magnetic orders were compared without spin–orbit coupling, which is strong on Ru, and can change which is lowest.", "r²SCAN+U+rVV10 can choose the wrong magnetic order, or give one to a crystal that really has none."], "caution": "The crystal's structure or ground state is in some doubt; see the notes after the results.", "values": {"mean_charges_e": {"Cu": 0.48, "Ru": 0.57, "I": -0.18}, "mean_basin_volumes_Å3": {"Cu": 12.5, "Ru": 15.8, "I": 38.2}}, "structure": {"cell": {"a": 6.912, "b": 11.74, "c": 6.366, "beta": 93.98}, "sites": [["Cu", "2a", 0, 0, 0], ["Ru", "2c", 0, 0, 0.5], ["I", "4i", 0.3176, 0, 0.7698], ["I", "8j", 0.162, 0.1625, 0.2713]], "relaxed_in": "r²SCAN+U+rVV10 (U = 3 eV on Cu)", "starting_structure": "a calculated one from the Alexandria database"}, "ground_state": {"method": "r²SCAN+U+rVV10", "program": "our DFT code", "energy_above_hull_meV_per_atom": 85, "magnetic_order": "antiferromagnetic"}, "notes_on_the_results": {"notes": ["The remaining notes are on the crystal's structure and ground state.", "The crystal's relaxation moved far from the starting structure.", "The crystal comes out as a metal with its U, which suits insulators: a U favours moments, and an order of charges or orbitals that would open a gap can be missed."]}, "run_times": {"this_property": ["Our DFT code, r²SCAN+U+rVV10 single point with Bader charges (16 atoms, 180 k-points, spin-polarised): 1.9 min on 16 vCPUs (Intel Xeon)."]}}